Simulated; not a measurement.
{"formula": "C10H14N2O2S", "space_group": "P-1", "property": "effective masses", "method": {"name": "r²SCAN+rVV10 without spin–orbit coupling or phonons, as the bare bands' conductivity masses, averaged over each edge's carriers at 300 K", "program": "The DFT code and BoltzTraP2 26.3.1"}, "notes": ["A carrier's mass is the harmonic mean over directions.", "The distance to the next band is the least at one k-point, among the states within 0.1 eV of the edge.", "Values are capped at 50 mₑ. A heavier mass is only rough, and the interpolation's noise can make it far too light.", "Coordinates of k are in the reciprocal axes of the conventional cell.", "The remaining notes are on the crystal's structure and ground state.", "In a crystal of molecules, the gap in r²SCAN+rVV10 was typically 35 to 45% narrower than by G₀W₀ in our tests."], "values": {"electron_mass_mₑ": 3.2, "electron_masses_by_direction_mₑ": {"at 14° from [1−11]": 1.9, "at 11° from [1−1−1]": 3.2, "at 4° from [110]": 12}, "electron_density_of_states_mass_mₑ": 3.5, "effective_density_of_conduction_states_at_300_K_per_cm3": 1.6e+20, "conduction_bottom_at": "zone-boundary point k = (0.5, 0, 0)", "distance_to_the_next_conduction_band_eV": 0.15, "hole_mass_mₑ": 10, "hole_masses_by_direction_mₑ": {"at 8° from [011]": 4.5, "at 25° from [1−11]": 17, "at 13° from [11−1]": "over 50"}, "hole_density_of_states_mass_mₑ": 12, "effective_density_of_valence_states_at_300_K_per_cm3": 1.1e+21, "valence_top_at": "zone-boundary point k = (0.5, 0, 0)", "distance_to_the_next_valence_band_eV": 0.12}, "structure": {"cell": {"a": 8.029, "b": 8.129, "c": 9.824, "alpha": 76.89, "beta": 76.97, "gamma": 62.7}, "sites": [["C", "2i", -0.0143, 0.2325, 0.4473], ["C", "2i", 0.0055, 0.328, 0.3124], ["C", "2i", 0.1129, 0.1948, 0.5379], ["C", "2i", 0.1507, 0.3847, 0.2669], ["C", "2i", 0.2347, 0.9234, 0.0694], ["C", "2i", 0.2601, 0.2502, 0.4946], ["C", "2i", 0.321, 0.9807, 0.9264], ["C", "2i", 0.2767, 0.3456, 0.3584], ["C", "2i", 0.3273, 0.7265, 0.1375], ["C", "2i", 0.3996, 0.2078, 0.5909], ["H", "2i", 0.08, 0.2722, 0.0029], ["H", "2i", 0.1267, 0.8128, 0.5201], ["H", "2i", 0.098, 0.1184, 0.6425], ["H", "2i", 0.1655, 0.4569, 0.1607], ["H", "2i", 0.2212, 0.0263, 0.8511], ["H", "2i", 0.2445, 0.7029, 0.2377], ["H", "2i", 0.3441, 0.6308, 0.0676], ["H", "2i", 0.3538, 0.0976, 0.9254], ["H", "2i", 0.3299, 0.2826, 0.6821], ["H", "2i", 0.4504, 0.8648, 0.8894], ["H", "2i", 0.3923, 0.3862, 0.3237], ["H", "2i", 0.4698, 0.693, 0.1549], ["H", "2i", 0.4876, 0.7518, 0.4639], ["H", "2i", 0.5363, 0.9413, 0.3683], ["O", "2i", 0.1883, 0.4551, 0.8935], ["O", "2i", 0.2874, 0.6928, 0.7393], ["N", "2i", -0.0034, 0.2173, 0.0734], ["N", "2i", 0.083, 0.0331, 0.1384], ["S", "2i", 0.1396, 0.6384, 0.8101]], "relaxed_in": "r²SCAN+rVV10", "starting_structure": "a measured one from the Crystallography Open Database"}, "ground_state": {"method": "r²SCAN+rVV10", "program": "dft", "energy_above_hull_meV_per_atom": 225, "magnetic_order": "none"}, "notes_on_the_results": {"notes": ["Holes, whose edge lies at the zone-boundary point k = (0.5, 0, 0): 4.55 mₑ at 8° from [011], 17.1 at 25° from [1−11] and 74 at 13° from [11−1], with a harmonic mean of 10.3. Their density-of-states mass, with all bands and valleys, is 12.3 mₑ. At the edge's own wavevector, the next band lies 0.25 eV lower. Among the states within 0.1 eV of the edge, that vertical distance falls to about 0.12 eV."], "on_the_method": {"known_error": "We have no test on crystals of molecules or on bands as narrow as its electrons' and holes', whose masses depend strongly on the functional, and whose real carriers often hop as small polarons."}}, "run_times": {"this_property": ["r²SCAN+rVV10 single point with band energies, 6 runs (58 atoms, 18 k-points): from 7 s (bands at 1 k-point) to 41 s (bands at 320 k-points) on 16 vCPUs (AMD EPYC), summing to 2.3 min.", "BoltzTraP2, band interpolation and Boltzmann transport (58 atoms, 6 bands, 349 irreducible k-points): 5 s on 4 vCPUs (AMD EPYC).", "Together these used 37 vCPU-minutes."]}}